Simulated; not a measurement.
{"series": "Ions by the loss of Et from GeH₃₋ₙEtₙ, in the gas", "what_changes": "the number of H ligands that Et replaces, n", "about": "These values are gathered from the members' own records, and the series may have further members that aren't given here. A pair of members is compared in the methods that have both. The methods disagree on it if two put it in opposite orders, each by more than any stated margin, and it's otherwise too close to tell if one is within that margin. Signs are counted likewise. A percentage is null where the mean size is within the margin. Agreement between methods doesn't show that they're right.", "quantities": [{"quantity": "the threshold at 0 K of dissociative attachment, with the electron on what is lost, in eV", "methods_and_checks": ["A threshold is the least energy that an electron has to bring for the parts at rest, with no barrier or resonance calculated, and a negative one means that the step gives out energy. Single points in PySCF, in a triple-zeta basis with diffuse functions (quadruple zeta for CCSD(T)), on ωB97X-D3(BJ) structures, with a shared spin–orbit shift and, unless the value is vertical, zero-point energy. A member may never have been made. Each ion has the lowest form that any start reached. Other isomers weren't searched for, and may lie lower. Thresholds of attachment aren't checked against measurements."], "members": [{"member": "e⁻ + GeH2Et → GeH2 + C2H5⁻", "ωB97M-V": 2.17, "PBE0-D3(BJ)": 2.44, "r²SCAN-D4": 2.45, "B2GP-PLYP-D3(BJ)": 2.36, "CCSD(T)": 2.23}, {"member": "e⁻ + GeHEt2 → GeHEt + C2H5⁻", "ωB97M-V": 2.14, "PBE0-D3(BJ)": 2.39, "r²SCAN-D4": 2.39, "B2GP-PLYP-D3(BJ)": 2.31, "CCSD(T)": 2.22}, {"member": "e⁻ + GeEt3 → GeEt2 + C2H5⁻", "ωB97M-V": 2.12, "PBE0-D3(BJ)": 2.35, "r²SCAN-D4": 2.34, "B2GP-PLYP-D3(BJ)": 2.28, "CCSD(T)": 2.19}], "agreement": {"margin": 0.05, "all methods": {"on_each_member's_sign": {"agree": 3, "disagree": 0}, "on_each_pair's_order": {"agree": 0, "disagree": 0, "too_close_to_tell": 3}}, "PBE0-D3(BJ) against ωB97M-V": {"on_each_member's_sign": {"agree": 3, "disagree": 0}, "on_each_pair's_order": {"agree": 0, "disagree": 0, "too_close_to_tell": 3}, "mean_difference": 0.25, "mean_absolute_difference_as_percent_of_the_mean_size": 11.7, "mean_absolute_difference_in_changes_between_members_as_percent_of_their_mean_size": null}, "r²SCAN-D4 against ωB97M-V": {"on_each_member's_sign": {"agree": 3, "disagree": 0}, "on_each_pair's_order": {"agree": 0, "disagree": 0, "too_close_to_tell": 3}, "mean_difference": 0.25, "mean_absolute_difference_as_percent_of_the_mean_size": 11.7, "mean_absolute_difference_in_changes_between_members_as_percent_of_their_mean_size": null}, "B2GP-PLYP-D3(BJ) against ωB97M-V": {"on_each_member's_sign": {"agree": 3, "disagree": 0}, "on_each_pair's_order": {"agree": 0, "disagree": 0, "too_close_to_tell": 3}, "mean_difference": 0.173, "mean_absolute_difference_as_percent_of_the_mean_size": 8.1, "mean_absolute_difference_in_changes_between_members_as_percent_of_their_mean_size": null}, "CCSD(T) against ωB97M-V": {"on_each_member's_sign": {"agree": 3, "disagree": 0}, "on_each_pair's_order": {"agree": 0, "disagree": 0, "too_close_to_tell": 3}, "mean_difference": 0.07, "mean_absolute_difference_as_percent_of_the_mean_size": 3.3, "mean_absolute_difference_in_changes_between_members_as_percent_of_their_mean_size": null}}}, {"quantity": "the threshold at 0 K of dissociative ionisation, in eV", "methods_and_checks": ["A threshold is the least energy that an electron has to bring for the parts at rest, with no barrier or resonance calculated, and a negative one means that the step gives out energy. Single points in PySCF, in a triple-zeta basis with diffuse functions (quadruple zeta for CCSD(T)), on ωB97X-D3(BJ) structures, with a shared spin–orbit shift and, unless the value is vertical, zero-point energy. A member may never have been made. Each ion has the lowest form that any start reached. Other isomers weren't searched for, and may lie lower. The check that follows covers only the members that are marked as within it. On 16 measured thresholds of dissociative ionisation (of halomethanes, three hydrides and three carbonyls), ωB97M-V is off by a mean of 0.25 eV (2.1%), which passes the limit of 3% that was set beforehand, as do its trends."], "members": [{"member": "e⁻ + GeH2Et → GeH2⁺ (as loosely held pieces) + C2H5 + 2 e⁻", "note": "GeH2⁺ has 2 stretched or broken Ge–H bonds (2.19 Å) and 1 new H–H contact at a bonding distance (0.77 Å). Without the long bonds, its pieces are Ge (Hirshfeld charge +0.82) and H2 (Hirshfeld charge +0.18). So this value isn't comparable with an intact ion's.", "ωB97M-V": 10.67, "PBE0-D3(BJ)": 10.85, "r²SCAN-D4": 10.91, "B2GP-PLYP-D3(BJ)": 10.77, "CCSD(T)": 10.9}, {"member": "e⁻ + GeHEt2 → GeHEt⁺ + C2H5 + 2 e⁻", "ωB97M-V": 10.06, "PBE0-D3(BJ)": 10.06, "r²SCAN-D4": 9.99, "B2GP-PLYP-D3(BJ)": 10.09, "CCSD(T)": 10.26}, {"member": "e⁻ + GeEt3 → GeEt2⁺ + C2H5 + 2 e⁻", "ωB97M-V": 9.45, "PBE0-D3(BJ)": 9.39, "r²SCAN-D4": 9.31, "B2GP-PLYP-D3(BJ)": 9.47, "CCSD(T)": 9.66}], "agreement": {"margin": 0.05, "all methods": {"on_each_member's_sign": {"agree": 3, "disagree": 0}, "on_each_pair's_order": {"agree": 3, "disagree": 0}}, "PBE0-D3(BJ) against ωB97M-V": {"on_each_member's_sign": {"agree": 3, "disagree": 0}, "on_each_pair's_order": {"agree": 3, "disagree": 0}, "mean_difference": 0.04, "mean_absolute_difference_as_percent_of_the_mean_size": 0.8, "mean_absolute_difference_in_changes_between_members_as_percent_of_their_mean_size": 19.7}, "r²SCAN-D4 against ωB97M-V": {"on_each_member's_sign": {"agree": 3, "disagree": 0}, "on_each_pair's_order": {"agree": 3, "disagree": 0}, "mean_difference": 0.01, "mean_absolute_difference_as_percent_of_the_mean_size": 1.5, "mean_absolute_difference_in_changes_between_members_as_percent_of_their_mean_size": 31.1}, "B2GP-PLYP-D3(BJ) against ωB97M-V": {"on_each_member's_sign": {"agree": 3, "disagree": 0}, "on_each_pair's_order": {"agree": 3, "disagree": 0}, "mean_difference": 0.05, "mean_absolute_difference_as_percent_of_the_mean_size": 0.5, "mean_absolute_difference_in_changes_between_members_as_percent_of_their_mean_size": 6.6}, "CCSD(T) against ωB97M-V": {"on_each_member's_sign": {"agree": 3, "disagree": 0}, "on_each_pair's_order": {"agree": 3, "disagree": 0}, "mean_difference": 0.213, "mean_absolute_difference_as_percent_of_the_mean_size": 2.1, "mean_absolute_difference_in_changes_between_members_as_percent_of_their_mean_size": 2.5}}}, {"quantity": "the threshold at 0 K of dissociative attachment, with the electron on what remains, in eV", "methods_and_checks": ["A threshold is the least energy that an electron has to bring for the parts at rest, with no barrier or resonance calculated, and a negative one means that the step gives out energy. Single points in PySCF, in a triple-zeta basis with diffuse functions (quadruple zeta for CCSD(T)), on ωB97X-D3(BJ) structures, with a shared spin–orbit shift and, unless the value is vertical, zero-point energy. A member may never have been made. Each ion has the lowest form that any start reached. Other isomers weren't searched for, and may lie lower. Thresholds of attachment aren't checked against measurements."], "members": [{"member": "e⁻ + GeH2Et → GeH2⁻ + C2H5", "ωB97M-V": 0.92, "PBE0-D3(BJ)": 0.89, "r²SCAN-D4": 0.71, "B2GP-PLYP-D3(BJ)": 1.0, "CCSD(T)": 0.95}, {"member": "e⁻ + GeHEt2 → GeHEt⁻ + C2H5", "ωB97M-V": 1.14, "PBE0-D3(BJ)": 1.12, "r²SCAN-D4": 0.94, "B2GP-PLYP-D3(BJ)": 1.19, "CCSD(T)": 1.16}, {"member": "e⁻ + GeEt3 → GeEt2⁻ + C2H5", "ωB97M-V": 1.31, "PBE0-D3(BJ)": 1.29, "r²SCAN-D4": 1.1, "B2GP-PLYP-D3(BJ)": 1.35, "CCSD(T)": 1.32}], "agreement": {"margin": 0.05, "all methods": {"on_each_member's_sign": {"agree": 3, "disagree": 0}, "on_each_pair's_order": {"agree": 3, "disagree": 0}}, "PBE0-D3(BJ) against ωB97M-V": {"on_each_member's_sign": {"agree": 3, "disagree": 0}, "on_each_pair's_order": {"agree": 3, "disagree": 0}, "mean_difference": -0.0233, "mean_absolute_difference_as_percent_of_the_mean_size": 2.1, "mean_absolute_difference_in_changes_between_members_as_percent_of_their_mean_size": 2.6}, "r²SCAN-D4 against ωB97M-V": {"on_each_member's_sign": {"agree": 3, "disagree": 0}, "on_each_pair's_order": {"agree": 3, "disagree": 0}, "mean_difference": -0.207, "mean_absolute_difference_as_percent_of_the_mean_size": 18.4, "mean_absolute_difference_in_changes_between_members_as_percent_of_their_mean_size": 2.6}, "B2GP-PLYP-D3(BJ) against ωB97M-V": {"on_each_member's_sign": {"agree": 3, "disagree": 0}, "on_each_pair's_order": {"agree": 3, "disagree": 0}, "mean_difference": 0.0567, "mean_absolute_difference_as_percent_of_the_mean_size": 5.0, "mean_absolute_difference_in_changes_between_members_as_percent_of_their_mean_size": 10.3}, "CCSD(T) against ωB97M-V": {"on_each_member's_sign": {"agree": 3, "disagree": 0}, "on_each_pair's_order": {"agree": 3, "disagree": 0}, "mean_difference": 0.02, "mean_absolute_difference_as_percent_of_the_mean_size": 1.8, "mean_absolute_difference_in_changes_between_members_as_percent_of_their_mean_size": 5.1}}}]}